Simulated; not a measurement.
{"series": "added H (1/8 for each (1×1) cell), on bare fcc (110) faces of the class: metal", "what_changes": "the material, and with it the slab's cell and thickness", "about": "These values are gathered from the members' own records, and the series may have further members that aren't given here. A pair of members is compared in the methods that have both. The methods disagree on it if two put it in opposite orders, each by more than any stated margin, and it's otherwise too close to tell if one is within that margin. Signs are counted likewise. A percentage is null where the mean size is within the margin. Agreement between methods doesn't show that they're right.", "quantities": [{"quantity": "the mean energy of 1/2 H₂(g) → H(surface), in eV"}, {"quantity": "the change of the work function, in eV", "methods_and_checks": [{"for": ["bare Al(110), at 1.1 per nm²", "bare Cu(110), at 1.4 per nm²"], "about": "r²SCAN+rVV10, on the lowest structures that a search on learned potentials and DFT's relaxations found. A mean or a change counts from the starting surface. RPBE and rev-vdW-DF2 are single points on the r²SCAN+rVV10 structures and lattice, and of those only rev-vdW-DF2 has dispersion. The cell keeps the untreated lattice, so a modified layer can be strained. Energies have no zero-point, thermal or spin–orbit terms, and none is a barrier. Against measurements, r²SCAN+rVV10 overbound atoms on metals by a mean 12% of their bonds (28% for halogens), where RPBE erred by 5%, and its shifts of levels were off by 38%. Both missed our marks."}, {"for": ["bare Ni(110), at 1.5 per nm²"], "about": "r²SCAN+rVV10, on the lowest structures that a search on learned potentials and DFT's relaxations found. A mean or a change counts from the starting surface. The cell keeps the untreated lattice, so a modified layer can be strained. Energies have no zero-point, thermal or spin–orbit terms, and none is a barrier. Against measurements, r²SCAN+rVV10 overbound atoms on metals by a mean 12% of their bonds (28% for halogens), where RPBE erred by 5%, and its shifts of levels were off by 38%. Both missed our marks."}], "members": [{"member": "bare Al(110), at 1.1 per nm²", "r²SCAN+rVV10": 0.21, "RPBE": 0.21, "rev-vdW-DF2": 0.2}, {"member": "bare Cu(110), at 1.4 per nm²", "r²SCAN+rVV10": -0.01, "RPBE": -0.01, "rev-vdW-DF2": -0.01}, {"member": "bare Ni(110), at 1.5 per nm²", "note": "Its own record lists a doubt.", "r²SCAN+rVV10": 0.01, "RPBE": 0.01, "rev-vdW-DF2": 0.01}], "agreement": {"margin": 0.03, "RPBE against r²SCAN+rVV10": {"on_each_member's_sign": {"agree": 1, "disagree": 0, "too_close_to_tell": 2}, "on_each_pair's_order": {"agree": 2, "disagree": 0, "too_close_to_tell": 1}, "mean_difference": 0.0, "mean_absolute_difference_as_percent_of_the_mean_size": 0.0, "mean_absolute_difference_in_changes_between_members_as_percent_of_their_mean_size": 0.0}, "rev-vdW-DF2 against r²SCAN+rVV10": {"on_each_member's_sign": {"agree": 1, "disagree": 0, "too_close_to_tell": 2}, "on_each_pair's_order": {"agree": 2, "disagree": 0, "too_close_to_tell": 1}, "mean_difference": -0.00333, "mean_absolute_difference_as_percent_of_the_mean_size": 4.3, "mean_absolute_difference_in_changes_between_members_as_percent_of_their_mean_size": 4.5}}}]}